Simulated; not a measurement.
{"formula": "Ca2MgRh3", "space_group": "P6_3/mmc", "property": "relaxed structure and formation energy", "method": {"name": "r²SCAN", "program": "dft", "known_error": "On alloys and other crystals with few anions or none in our tests, it missed measured formation enthalpies by 0.05 eV per atom and volumes by 1.5% on average. Its competing phases and elements may have used any of our builds. Put on one zero, their energies agreed within 0.13 meV per atom in nine of ten, but about one magnetic run in fifty ended in another state."}, "notes": ["A learned potential took the relaxation's first steps, and DFT finished it. No distortion of lower symmetry was looked for, except any that an order of spins or orbitals brings, so the crystal may be unstable against one.", "The hull is built from a list of measured and predicted phases of these elements, in the same method. Most of those were relaxed by a learned potential and then loosely by DFT, which in a few left the potential's cell as it was.", "In our tests the cohesive energies of 22 transition metals missed by 0.4 eV per atom on average, and a compound carries its elements' errors in proportion.", "The states at the Fermi level are averaged over about 0.1 eV.", "The formation energy is relative to fcc Ca, hcp Mg and fcc Rh.", "Our list of phases has no other structure of this formula, so none was compared."], "values": {"formation_energy_eV_per_atom": -0.431, "energy_above_hull_meV_per_atom": 5, "cohesive_energy_eV_per_atom": 4.13, "band_gap_eV": 0.0, "states_at_fermi_level_per_eV_per_atom": 0.51, "unenhanced_sommerfeld_coefficient_mJ_per_K2_per_mol_of_atoms": 1.21, "density_g_per_cm3": 6.18, "volume_Å3_per_atom": 18.49, "magnetic_order": "none", "dimensions_of_bonding": 3, "is_polar": false, "nearest_neighbours_Å": {"Rh–Rh": 2.66, "Mg–Rh": 2.67, "Ca–Ca": 3.05}, "neighbours": {"Ca": "4 Ca (1 at 3.05 and 3 at 3.39 Å), 9 Rh (3 at 3.09 and 6 at 3.16 Å) and 3 Mg at 3.24 Å", "Mg": "6 Rh at 2.67 Å and 6 Ca at 3.24 Å [icosahedron]", "Rh": "4 Rh (2 at 2.66 and 2 at 2.86 Å), 2 Mg at 2.67 Å and 6 Ca (2 at 3.09 and 4 at 3.16 Å) [icosahedron]"}, "lowest_mixture_of_other_formulas": [{"formula": "Ca2MgRh2", "space_group": "Immm", "share_of_atoms": 0.556, "formation_energy_eV_per_atom": -0.423, "structure_is_from": "OQMD"}, {"formula": "CaRh2", "space_group": "P6_3/mmc", "share_of_atoms": 0.333, "formation_energy_eV_per_atom": -0.448, "structure_is_by_analogy": true}, {"formula": "MgRh", "space_group": "Pm-3m", "share_of_atoms": 0.111, "formation_energy_eV_per_atom": -0.467, "structure_is_from": "the Materials Project"}], "energy_above_that_mixture_meV_per_atom": 5}, "structure": {"cell": {"a": 5.521, "c": 8.409}, "sites": [["Ca", "4f", "1/3", "2/3", 0.0684], ["Mg", "2a", 0, 0, 0], ["Rh", "6h", 0.8273, 0.6546, 0.25]], "relaxed_in": "r²SCAN", "before_relaxation": {"source": "a guess, made by putting other elements into another crystal's structure, and relaxing or resizing it with learned potentials", "space_group": "P6_3/mmc", "cell": {"a": 5.476, "c": 8.523}, "sites": [["Ca", "4f", "1/3", "2/3", 0.0676], ["Mg", "2a", 0, 0, 0], ["Rh", "6h", 0.8289, 0.6578, 0.25]]}}, "notes_on_the_results": {"notes": ["The relaxed crystal is itself among the listed phases, one built by analogy with a form of Ca₂MgIr₃.", "No lower state came from starting with parallel or opposed spins."]}, "run_times": {"relaxation_and_ground_state": ["The learned potential PET-MAD, first guess at the structure, which DFT may not use (12 atoms): 6 s on 4 vCPUs (Intel Xeon).", "r²SCAN single point, 8 runs (12 atoms): from 10 s (245 k-points, light settings) to 30 s (245 k-points, spin-polarised, light settings) on 4 vCPUs (AMD EPYC), summing to 2.4 min.", "r²SCAN single point, 4 runs (spin-polarised, light settings): from 12 s (12 atoms, 245 k-points) to 26 s (24 atoms, 120 k-points) on 16 vCPUs (AMD EPYC), summing to 73 s.", "r²SCAN relaxation, 2 runs (12 atoms): 9 s (245 k-points, 5 steps) and 17 s (486 k-points, 4 steps) on 16 vCPUs (AMD EPYC).", "r²SCAN single point with band energies (12 atoms, 245 k-points, bands at 95 k-points): 11 s on 16 vCPUs (AMD EPYC).", "Together these used 39 vCPU-minutes."]}}